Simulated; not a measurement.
{"formula": "Bi2Mg4O9", "space_group": "P-3c1", "property": "lattice thermal conductivity", "of": {"temperature_K": 600}, "method": {"name": "the phonons' Boltzmann equation with three-phonon, four-phonon and isotope scattering, and wave-like tunnelling between branches, on forces from r²SCAN", "program": "The DFT code, phono3py 4.13 and FourPhonon 1.3, with our own scripts for the force constants", "known_error": "In our test of r²SCAN near 300 K on 44 crystals that are bonded in three dimensions, it lay typically 13% above single crystals' measured values and 50% above polycrystals', and one in ten was off by a factor of 2."}, "notes": ["The crystal is taken as perfectly ordered, and any mixing of its elements on one kind of site, as in a solid solution, would usually lower the conductivity, and greatly if their masses differ widely.", "The conductivity is a mean over directions, for the perfect lattice as it is at 0 K, whether or not that survives to this temperature.", "The force constants were fitted to the forces in 48 randomly displaced supercells, with Born charges found by perturbation theory with r²SCAN.", "The strongest bonds set the cubic forces' share, which says little of a loosely held atom.", "The carriers' medians are weighted by the heat that each mode carries, and that of the free path needn't be the product of the other two. These medians follow whichever modes still carry the heat, so more scattering can raise them.", "Branches are counted from the lowest at each wavevector.", "The phonons' mesh has 147 wavevectors, and a listed mode's share of the heat is that of all its equivalent wavevectors together. The modes nearest Γ also stand for the longer waves that the mesh misses, so their shares, and those of the lowest frequencies, depend on the mesh.", "Tunnelling between branches is in the conductivity, and is left out of the shares of the heat and of the medians.", "The grains' walls are taken to scatter every phonon. The values by axis within one grain have the bulk crystal's tunnelling.", "An element's sites are numbered in the order in which the structure lists them.", "Wavevectors q are in the reciprocal axes of the conventional cell.", "The vibrations are calculated without spin–orbit coupling, which can shift them with such heavy atoms.", "The remaining notes are on the crystal's structure and ground state.", "The gap in r²SCAN is typically 20 to 30% too narrow, by our tests."], "structure": {"cell": {"a": 5.287, "c": 14.23}, "sites": [["Bi", "4c", 0, 0, 0.1406], ["Mg", "4d", "1/3", "2/3", 0.0166], ["Mg", "4d", "1/3", "2/3", 0.3124], ["O", "6f", 0.2966, 0, 0.25], ["O", "12g", 0.0298, 0.3704, 0.9163]], "relaxed_in": "r²SCAN", "starting_structure": "a calculated one from the Alexandria database"}, "values": {"conductivity_W_per_m_K": 3.8, "conductivity_by_axis_W_per_m_K": {"a": 3.6, "b": 3.6, "c": 4.1}, "isotopically_pure_conductivity_W_per_m_K": 3.8, "conductivity_in_100_nm_grains_W_per_m_K": 2.7, "conductivity_by_axis_within_one_100_nm_grain_W_per_m_K": {"a": 2.7, "b": 2.7, "c": 2.6}, "frequency_below_which_heat_is_carried_in_100_nm_grains_cm-1": {"50%": 64, "90%": 215}, "percent_of_heat_by_the_lowest_three_branches_in_100_nm_grains": 59, "lattice_thermal_diffusivity_mm2_per_s": 1.1, "isochoric_heat_capacity_MJ_per_m3_K": 3.35, "heat_carriers": {"median_free_path_nm": 39, "median_speed_km_per_s": 3.2, "median_lifetime_ps": 8.3, "percent_of_heat_capacity_that_carries_half_the_heat": 0.39}, "frequency_below_which_heat_is_carried_cm-1": {"50%": 62, "90%": 108}, "percent_of_heat_by_frequency_cm-1": {"0 to 50": 45, "50 to 100": 42, "100 to 150": 5, "150 to 200": 1, "200 to 250": 2, "250 to 300": 2, "over 300": 4}, "percent_of_heat_by_branch": {"1": 17, "2": 30, "3": 22, "4": 7, "5": 8, "6": 3, "7 to 90": 13}, "modes_that_carry_the_most_heat": [{"branch": 3, "at": "q = (0, 0, 1/3)", "equivalent_wavevectors": 2, "frequency_cm-1": 47, "speed_km_per_s": 5.7, "lifetime_ps": 39, "percent_of_heat": 10.4}, {"branch": 3, "at": "q = (1/7, 0, 0)", "equivalent_wavevectors": 6, "frequency_cm-1": 64, "speed_km_per_s": 5.5, "lifetime_ps": 8.3, "percent_of_heat": 7.8}, {"branch": 2, "at": "q = (0, 1/7, 1/3)", "equivalent_wavevectors": 6, "frequency_cm-1": 46, "speed_km_per_s": 3.2, "lifetime_ps": 30, "percent_of_heat": 7.7}, {"branch": 2, "at": "q = (1/7, 0, 0)", "equivalent_wavevectors": 6, "frequency_cm-1": 36, "speed_km_per_s": 3.4, "lifetime_ps": 22, "percent_of_heat": 7.3}, {"branch": 2, "at": "q = (1/7, 0, 1/3)", "equivalent_wavevectors": 6, "frequency_cm-1": 45, "speed_km_per_s": 3.3, "lifetime_ps": 22, "percent_of_heat": 5.7}, {"branch": 1, "at": "q = (0, 1/7, 1/3)", "equivalent_wavevectors": 6, "frequency_cm-1": 46, "speed_km_per_s": 3.3, "lifetime_ps": 16, "percent_of_heat": 4.5}, {"branch": 5, "at": "q = (1/7, 0, 1/3)", "equivalent_wavevectors": 6, "frequency_cm-1": 76, "speed_km_per_s": 4.9, "lifetime_ps": 6.5, "percent_of_heat": 3.9}, {"branch": 1, "at": "q = (1/7, 0, 0)", "equivalent_wavevectors": 6, "frequency_cm-1": 35, "speed_km_per_s": 3.2, "lifetime_ps": 12, "percent_of_heat": 3.8}], "heat_capacity_weighted_anharmonic_linewidth_percent_of_frequency": 3.1, "cubic_forces_at_classical_thermal_displacements_percent_of_harmonic": 22, "four_phonon_percent_of_heat_carrying_phonons_scattering": 5, "tunnelling_percent_of_conductivity": 15}, "ground_state": {"method": "r²SCAN", "program": "dft", "energy_above_hull_meV_per_atom": 0, "magnetic_order": "none"}, "notes_on_the_results": {"notes": ["The conductivity would be 5% higher without four-phonon scattering, and unchanged in the relaxation-time approximation.", "Our own correction for the longest sound waves, which phono3py's mesh samples poorly, gives 19% of the conductivity.", "Tunnelling isn't calculated again for the mean values without four-phonon scattering, with one isotope of each element and in grains, but is held at 0.56 W/(m K).", "By the fitted force constants, the lowest optical mode at Γ is 73 cm⁻¹, moving the atoms mostly perpendicular to c, with 71% of its kinetic energy on Bi, 17% on O (17% on O2) and 12% on Mg (10% on Mg1); and the lowest mode of the waves that double the cell, at A, is 40 cm⁻¹, moving the atoms mostly perpendicular to c, with 65% of its kinetic energy on Bi, 21% on O (14% on O2) and 14% on Mg. Under 40 cm⁻¹ the fit can be off by tens of cm⁻¹, and can hide a weak instability.", "A separate calculation of its harmonic spectrum, by frozen waves, found no imaginary mode at its own wavevectors."]}, "run_times": {"this_property": ["Drawing of randomly displaced supercells: 3 s on 4 vCPUs (AMD EPYC).", "r²SCAN single point, 52 runs: from 13 s (120 atoms, 3 k-points) to 89 s (150 atoms, 12 k-points) on 16 vCPUs (AMD EPYC), summing to 31 min.", "r²SCAN DFPT permittivity and Born charges with their ground state (30 atoms, 50 k-points, further k-points of its own for the field's response): 38 s on 16 vCPUs (AMD EPYC).", "phono3py and FourPhonon, phonon Boltzmann transport with three-phonon scattering and randomly sampled four-phonon processes, after a fit of force constants to given forces (30 atoms, 147 three-phonon q-points): 3.2 min on 16 vCPUs (Intel Xeon).", "Together these used 9.2 vCPU-hours."]}}